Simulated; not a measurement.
{"formula": "TaNb5Ru4", "space_group": "C2/m", "property": "Bader charges", "method": {"name": "r²SCAN, with Bader's analysis of the density", "program": "our DFT code", "known_error": "In our tests on over 100 crystals, our DFT code's and VASP's mean charges of an element differed by 0.01 e in the median, and by about 0.3 e at most, in perchlorates, where our DFT code's match a calculation with all the electrons."}, "notes": ["Sites are numbered by element in the order of the structure's list, and are given only where an element's atoms differ by 0.05 e or more.", "A Bader charge is not an oxidation state: in a salt it's usually smaller, and in an alloy it also counts how the atoms share the space.", "Our own script averages the atoms' charges, and gives any maximum of the density on a bond between two like atoms of a non-metal or metalloid to those atoms.", "Electrons between the atoms, as in an electride, count as an atom's unless the density has a maximum there.", "The values leave out spin–orbit coupling."], "structure": {"cell": {"a": 13.473, "b": 4.481, "c": 5.536, "beta": 105.87}, "sites": [["Ta", "2a", 0, 0, 0], ["Nb", "2c", 0, 0, 0.5], ["Nb", "4i", 0.1985, 0, 0.798], ["Nb", "4i", 0.4007, 0, 0.5997], ["Ru", "4i", 0.202, 0, 0.2975], ["Ru", "4i", 0.3985, 0, 0.0903]], "relaxed_in": "r²SCAN", "starting_structure": "a calculated one from the Alexandria database"}, "values": {"mean_charges_e": {"Ta": 0.91, "Nb": 0.81, "Ru": -1.24}, "charges_of_unlike_sites_e": {"Nb1": 0.09, "Nb2": 1.05, "Nb3": 0.93, "Ru1": -1.21, "Ru2": -1.27}, "mean_basin_volumes_Å3": {"Ta": 14.6, "Nb": 14.2, "Ru": 18.8}}, "ground_state": {"method": "r²SCAN", "program": "our DFT code", "energy_above_hull_meV_per_atom": 24, "magnetic_order": "none"}, "run_times": {"this_property": ["Our DFT code, r²SCAN single point with Bader charges (10 atoms, 588 k-points): 22 s on 16 vCPUs (AMD EPYC)."]}}